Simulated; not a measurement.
{"formula": "AgCoPdO4", "space_group": "Imma", "property": "orbital make-up of the electronic states", "method": {"name": "r²SCAN+U (U = 2.3 eV on Co), with Löwdin's projections of the states", "program": "our DFT code", "known_error": "In our tests on eleven compounds of Cr to Ni, VASP's U, which acts on other orbitals than our DFT code's, gave the d states 1 to 9 points more of the valence edge, in one made the lowest empty state another band's, and moved the d states' centre up by up to 0.4 eV and the anion's p down by up to 0.6 in the five where those were compared, while another choice of orbitals often changes a share by 10 to 60% of itself."}, "notes": ["Our DFT code projects the states on free atoms' orbitals, made orthogonal by Löwdin's method, and our own script averages over energy, so counts and shares are approximate.", "A shell's centre is the mean energy of the middle 80% of its filled states, over all its element's atoms, and its marks are the means around their 10% and 90% points. Its count includes its share of the bonds, so a formally empty shell has one too.", "What a shell has below the lowest energy that is counted, as in the 2s bands of N, O and F, is left out, so its count can be short.", "Energies are from the valence-band top, and states are counted down to −12 eV. A shell may have gaps between its marks, so its centre is a mean and needn't be a level. Weight in a distant band can pull a mark far out, and the centre too.", "The U lowers the filled states of the shell that it acts on and raises the empty ones, so these figures depend on its size.", "The shares of the highest filled and the lowest empty state are means over any states that are degenerate with them. Those within 0.3 eV can differ, since a flatter band nearby can outweigh that state.", "The rest of the states lies in shells that aren't named, such as most elements' outer s, or in no orbital, as between the atoms. Most metals' empty p shells aren't projected on, so their neighbours' counts and shares take in part of that weight.", "The remaining notes are on the crystal's structure and ground state.", "r²SCAN+U puts Cu's and Ag's filled d levels too high, so such a compound's gap is typically 0.8 to 1.5 eV too narrow, and can close."], "structure": {"cell": {"a": 5.812, "b": 6.328, "c": 8.557}, "sites": [["Ag", "4e", 0, 0.25, 0.6513], ["Co", "4c", 0.25, 0.25, 0.25], ["Pd", "4a", 0, 0, 0], ["O", "8h", 0, 0.0536, 0.2347], ["O", "8i", 0.2202, 0.25, 0.0252]], "relaxed_in": "r²SCAN+U (U = 2.3 eV on Co)", "starting_structure": "a calculated one from the Alexandria database"}, "values": {"filled_shells": {"Ag 4d": {"electrons_per_atom": 9.7, "centre_eV": -2.11, "lower_mark_eV": -4.6, "upper_mark_eV": -0.5}, "Co 3d": {"electrons_per_atom": 7.2, "centre_eV": -2.49, "lower_mark_eV": -5.6, "upper_mark_eV": -0.9}, "Pd 4d": {"electrons_per_atom": 8.0, "centre_eV": -3.95, "lower_mark_eV": -6.7, "upper_mark_eV": -1.6}, "O 2p": {"electrons_per_atom": 4.9, "centre_eV": -4.2, "lower_mark_eV": -6.6, "upper_mark_eV": -1.0}}, "shares_within_0.3_eV_of_the_valence_band_top_percent": {"Ag 4d": 40, "O 2p": 40, "Co 3d": 9, "Pd 4d": 7, "the rest": 4}, "shares_within_0.3_eV_of_the_conduction_band_bottom_percent": {"Pd 4d": 41, "O 2p": 40, "Co 3d": 5, "Ag 4d": 5, "the rest": 9}, "shares_of_the_highest_filled_state_percent": {"Ag 4d": 41, "O 2p": 39, "Co 3d": 9, "Pd 4d": 7, "the rest": 3}, "shares_of_the_lowest_empty_state_percent": {"Pd 4d": 47, "O 2p": 33, "Ag 4d": 7, "the rest": 14}}, "ground_state": {"method": "r²SCAN+U", "program": "our DFT code", "energy_above_hull_meV_per_atom": 37, "magnetic_order": "none"}, "run_times": {"this_property": ["Our DFT code, r²SCAN+U single point with density of states (14 atoms, 6×6×6 k-mesh, 12×12×12 k-mesh for the density of states): 30 s on 16 vCPUs (AMD EPYC)."]}}